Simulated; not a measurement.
{"formula": "CsMn(SCN)3", "space_group": "P2_1/c", "property": "vacancy", "of": {"defect": "N vacancy", "site": ["N", "4e", 0.2783, 0.5911, 0.4738], "charge": 0}, "method": {"name": "r²SCAN supercell, relaxed in a fixed cell", "program": "dft", "known_error": "In 25 pure metals the vacancy's energy was 0.3 eV from the measured one on average and up to 1.1 eV off, and five vacancies other than O's in compounds with a gap were 0.2 to 1.1 eV too low; no alloy or metallic compound was checked, and of magnetic compounds only two oxides, whose O vacancies were 0.3 and 0.9 eV too high."}, "notes": ["It is in an antiferromagnetic supercell of 88 atoms that repeats every 11.4 Å.", "Only the neutral defect was calculated, though in a crystal with a gap a charged one may cost less.", "An element's sites are numbered in the order in which the structure lists them.", "The remaining notes are on the crystal's structure and ground state.", "r²SCAN can choose the wrong magnetic order, or give one to a crystal that really has none."], "caution": "Some of these results are doubtful; see the notes after them.", "structure": {"cell": {"a": 5.681, "b": 13.665, "c": 13.547, "beta": 109.08}, "sites": [["Cs", "4e", 0.071, 0.2206, 0.2148], ["Mn", "2a", 0, 0, 0], ["Mn", "2d", 0.5, 0, 0.5], ["C", "4e", 0.0369, 0.5961, 0.0758], ["C", "4e", 0.3236, 0.5494, 0.738], ["C", "4e", 0.4812, 0.6224, 0.4944], ["N", "4e", 0.1535, 0.0611, 0.426], ["N", "4e", 0.2093, 0.5028, 0.6654], ["N", "4e", 0.2783, 0.5911, 0.4738], ["S", "4e", 0.239, 0.1671, 0.9776], ["S", "4e", 0.2956, 0.6482, 0.0783], ["S", "4e", 0.4797, 0.6157, 0.8383]], "relaxed_in": "r²SCAN", "starting_structure": "a measured one from the Crystallography Open Database"}, "values": {"formation_energy_with_its_atom_put_in_its_element_eV": 2.6, "the_same_with_no_atom_moved_eV": 3.96, "element_as": "N₂ molecules", "change_of_net_moment_muB": 3.0}, "ground_state": {"method": "r²SCAN", "program": "dft", "energy_above_hull_meV_per_atom": 175, "magnetic_order": "antiferromagnetic"}, "notes_on_the_results": {"notes": ["Of the sites that DFT relaxed, the cheapest is N3.", "Relaxing moves the nearest atom, C, by 0.90 Å inwards. The distances that shorten by 0.4 Å or more, to under 3.6 Å, are 1 C–Mn from 3.23 to 1.73 Å, 1 Mn–S from 4.81 to 3.33 Å, 1 C–N from 3.57 to 2.59 Å, 1 C–S from 4.17 to 3.34 Å, 1 C–N from 4.18 to 2.84 Å, 1 C–S from 4.27 to 3.56 Å and 1 more, which may include new bonds. One further S atom moves by 1.2 Å.", "The crystal's gap in r²SCAN is 2.52 eV, and the vacancy leaves 2.0 electrons in it, about 0.6 eV above the valence band. Further filled levels lie up to about 0.3 eV above the valence band.", "A learned potential (PET-OMat) gave DFT its first guesses, and found no other low minimum by pushing the atoms around this vacancy. Also relaxed: another N3 from its first guess, at the same energy (its largest move is S's 1.25 Å, its shortest new contact is C–Mn at 1.73 Å and its highest filled level lies about 0.7 eV above the valence band); N2 from its first guess, 0.05 eV higher (its largest move is C's 1.22 Å, its shortest new contact is C–Mn at 1.73 Å and its highest filled level lies about 0.7 eV above the valence band); another N2 from its first guess, 0.05 eV higher (its largest move is C's 1.22 Å, its shortest new contact is C–Mn at 1.73 Å and its highest filled level lies about 0.7 eV above the valence band); N1 from its first guess, 0.05 eV higher; another N1 from its first guess, 0.05 eV higher; N1 from the undistorted crystal, 0.57 eV higher; another N1 from the undistorted crystal, 0.57 eV higher; another N2 from the undistorted crystal, 0.59 eV higher; N2 from the undistorted crystal, 0.59 eV higher; N3 from the undistorted crystal, 0.65 eV higher; another N3 from the undistorted crystal, 0.65 eV higher.", "The crystal lies above a mixture that has elemental N, so N's chemical potential in it may be above the element's, which would raise the energy by as much.", "The remaining notes are on the crystal's structure and ground state.", "Without a U, the gap in r²SCAN of a compound with moments on an open d shell can be several times too narrow."]}, "run_times": {"this_property": ["The learned potential PET-OMat, relaxations of a supercell with a vacancy (87 atoms, 6 defect positions): 13 min on 16 vCPUs (AMD EPYC).", "r²SCAN relaxation in a fixed cell, 13 runs (4 k-points, spin-polarised): from 69 s (87 atoms, 7 steps) to 2.1 min (87 atoms, 10 steps) on 16 vCPUs (AMD EPYC), summing to 21 min.", "r²SCAN single point, 14 runs (spin-polarised): from 23 s (88 atoms, 4 k-points) to 65 s (87 atoms, 8 k-points) on 16 vCPUs (AMD EPYC), summing to 12 min.", "Together these used 12 vCPU-hours.", "Its runs, timed or not, include those on the perfect crystal, but not any shared ones behind its element's energy."]}}